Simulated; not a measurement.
{"formula": "AuSn2Se4", "space_group": "Cc", "property": "optical response and colour of a metal", "method": {"name": "r²SCAN+rVV10", "program": "dft", "known_error": "In our tests on 21 metals, its reflectance near 633 nm missed the measured one by 4 percentage points in the median, but by 19 to 28 in copper, TiN and AuAl₂, and in an earlier test by 38 in VN."}, "notes": ["The spectrum is that of independent particles, without local fields or spin–orbit coupling. The free electrons' damping isn't calculated, but taken as 0.1 eV. The transitions between bands are smeared by 0.1 eV, and their lifetimes, which would smooth peaks and dips, are left out.", "A reflectance is a flat surface's at normal incidence, and the colour is that of its mirror reflection in daylight. They and ε are means over polarisations. The film is free-standing and has that mean ε, and the sunlight is AM1.5G. The sphere is far smaller than the wavelength, and a value for a range is a mean over photon energy.", "The lowest plasmon is taken as the first energy at which ε₁ rises through zero with an ε₂ under 2, or under 5 if that zero is sharp. The strongest peak of energy loss can lie far higher. Over 8 eV ε₁ often grazes zero, so the plasmon can be many eV wide, and another zero could have counted. Its energy hasn't been tested against measurement."], "values": {"unscreened_plasma_energy_of_free_electrons_eV": 2.6, "least_unscreened_plasma_energy_over_polarisations_eV": 2.28, "polarisation_of_plasmon_and_onset": "in the direction in which the crystal conducts best", "lowest_plasmon_eV": 16.24, "interband_onset_eV": null, "reflectance_percent": {"450 nm": 34, "550 nm": 33, "633 nm": 32, "650 nm": 32}, "permittivity_at_633_nm": {"ε1": 7.5, "ε2": 7.1}, "interband_ε2": {"0.5 eV": 7.9, "0.75 eV": 15, "1 eV": 10, "1.25 eV": 7.9, "1.5 eV": 8.0, "2 eV": 6.8, "3 eV": 8.8, "5 eV": 11}, "colour_CIELAB": {"L*": 63, "a*": 0, "b*": -2, "C*": 2}, "sunlight_absorbed_by_an_opaque_piece_percent": 64, "daylight_through_a_10_nm_film_percent": 49, "width_of_hyperbolic_range_eV": 0.0, "absorption_of_a_small_sphere_in_water_um2_per_um3": {"400 to 700 nm": 8.8, "700 to 1350 nm": 7.1}, "mean_interband_ε2_from_800_to_2500_nm": 11}, "structure": {"cell": {"a": 10.274, "b": 11.808, "c": 7.825, "beta": 131.02}, "sites": [["Au", "4a", 0, 0.1258, 0], ["Sn", "4a", 0.0725, 0.4888, 0.7292], ["Sn", "4a", 0.3451, 0.2386, 0.7743], ["Se", "4a", 0.0612, 0.2564, 0.7391], ["Se", "4a", 0.1239, 0.2708, 0.2928], ["Se", "4a", 0.3238, 0.0063, 0.7645], ["Se", "4a", 0.3324, 0.4794, 0.7101]], "relaxed_in": "r²SCAN+rVV10", "starting_structure": "a calculated one from the Alexandria database"}, "ground_state": {"method": "r²SCAN+rVV10", "program": "dft", "energy_above_hull_meV_per_atom": 91, "magnetic_order": "none"}, "notes_on_the_results": {"notes": ["The free electrons' plasma energy is 2.60 eV (2.7 perpendicular to the ab plane, 2.7 along b and 2.3 along a). The plasmon is given for light polarised in the direction in which the crystal conducts best. That polarisation's ε₁ first rises through zero at 0.55 eV, but with an ε₂ of 17 that is too damped to count as a plasmon. The lowest zero that is sharp, or has little loss, is the plasmon at 16.24 eV.", "Up to 8 eV, the mean ε₂ of the transitions between bands has local peaks of 15 at 0.8 eV and 16 at 3.8 eV. For light polarised in the direction in which the crystal conducts best, the ε₂ of the transitions between bands is already over 1 at 0.3 eV, the lowest energy that is looked at, so no onset is given. A clear window, in which it stays under 1 just above the plasmon, is looked for only where the plasmon lies under 5 eV.", "At 633 nm, depending on the polarisation, the reflectance runs from 29 to 37%, a contrast of 7 points by the unrounded values.", "Between 0.5 and 5 eV, a small sphere of it in water absorbs with its most prominent peak at 1.12 eV, where its cross-section for each volume is 9.5 μm² per μm³ and ε is 0.70 + 7.0i for the polarisation that absorbs most. By 5 eV that cross-section has risen further, to 45. The sphere's plasmon needs ε₁ near −3.5 and a small ε₂.", "From 0.81 eV to 1.08 eV, ε₁ is negative for one polarisation and positive for another, and that is the widest of several such stretches. But to count as hyperbolic it has to be larger in size than ε₂ in both, and no such range is 0.05 eV wide. Within that stretch it comes nearest at 0.96 eV, where ε is −1.3 + 12i along b and 11 + 11i along a.", "The remaining notes are on the crystal's structure and ground state.", "The crystal's structure is within 0.1 Å of space group I4_1md."]}, "run_times": {"this_property": ["r²SCAN+rVV10 single point with independent-particle optics (14 atoms, 168 k-points, 84-point k-mesh for the optics, 213 bands, k·p interpolation between the k-points): 81 s on 16 vCPUs (AMD EPYC)."]}}